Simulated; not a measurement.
{"formula": "LaBi5O9", "space_group": "Cm", "property": "surface energy and band edges", "of": {"face": "(4 0 1)", "terminations": ["O, with O at 0.09 Å, Bi (out of BiO) at 0.21 Å, Bi2O at 1.91 Å, O at 2.02 Å, O (out of BiO) at 2.44 Å and O at 3.64 Å beneath it as cut", "O, with Bi (out of BiO) at 0.38 Å, O at 1.70 Å, O at 2.12 Å, Bi at 2.23 Å, La at 2.33 Å, O (out of BiO) at 2.61 Å and O at 3.64 Å beneath it as cut"]}, "method": {"name": "r²SCAN on a slab", "program": "dft"}, "notes": ["The cut isn't flat, but goes round some atoms.", "The cut breaks 4.3 Bi–O (2.35 to 2.60 Å) and 1.4 La–O (2.49 Å) bonds per nm², for the two new faces together.", "The slab's two sides differ, so its energy and stress are their means, and any pair of numbers is in the order of the terminations.", "The slab is bare and stoichiometric. A learned potential (PET-OMat) chose its cut.", "The values leave out spin–orbit coupling.", "The remaining notes are on the crystal's structure and ground state.", "The gap in r²SCAN is typically 20 to 30% too narrow, by our tests."], "caution": "Some of these results are doubtful; see the notes after them.", "values": {"mean_surface_energy_J_per_m2": null, "ionisation_energy_eV": null, "electron_affinity_eV": null}, "structure": {"cell": {"a": 18.819, "b": 3.968, "c": 6.908, "beta": 97.45}, "sites": [["La", "2a", 0, 0, 0], ["Bi", "2a", 0.1577, 0, 0.3979], ["Bi", "2a", 0.3307, 0, 0.0764], ["Bi", "2a", 0.4778, 0, 0.4919], ["Bi", "2a", 0.6626, 0, 0.8857], ["Bi", "2a", 0.8267, 0, 0.6267], ["O", "2a", 0.0484, 0, 0.3526], ["O", "2a", 0.1464, 0, 0.055], ["O", "2a", 0.2764, 0, 0.7711], ["O", "2a", 0.3619, 0, 0.4539], ["O", "2a", 0.4463, 0, 0.1402], ["O", "2a", 0.5516, 0, 0.8506], ["O", "2a", 0.6541, 0, 0.557], ["O", "2a", 0.8605, 0, 0.9573], ["O", "2a", 0.9445, 0, 0.6534]], "relaxed_in": "r²SCAN", "starting_structure": "a calculated one from the Materials Project", "slab": {"atoms": 75, "thickness_A": 18.2, "surface_cell": {"a": 3.97, "b": 17.81, "gamma": 83.6}}}, "ground_state": {"method": "r²SCAN", "program": "dft", "energy_above_hull_meV_per_atom": 77, "magnetic_order": "none"}, "notes_on_the_results": {"notes": ["As cut, the slab has an electric field inside, from a polar cut or from charge that passes between its sides, and it wasn't relaxed. Another termination of this face needn't have one. Such a field tilts a slab's levels, and makes its energy depend on its thickness. So its figures are unreliable, and none is given as a value.", "The remaining notes are on the crystal's structure and ground state.", "The crystal's relaxation moved far from the starting structure."], "on_the_method": {"known_error": "None applies, since it gives no value."}}, "run_times": {"this_property": ["The learned potential PET-OMat, first guess at the structure, which DFT may not use (15 atoms): 9 s on 4 vCPUs (AMD EPYC).", "The learned potential PET-OMat, screening and relaxations of candidate slabs, 5 runs (at most 128 atoms): from 95 s (1 face) to 10 min (16 faces) on 16 vCPUs (AMD EPYC), summing to 21 min.", "r²SCAN single point, 12 runs: from 26 s (45 atoms, 12 k-points, cell with vacuum) to 7.9 min (120 atoms, 28 k-points, cell with vacuum) on 16 vCPUs (AMD EPYC), summing to 26 min.", "r²SCAN single point, 4 runs (15 atoms): from 18 s (72 k-points) to 37 s (84 k-points) on 4 vCPUs (AMD EPYC), summing to 1.8 min.", "r²SCAN single point with band energies, 2 runs (15 atoms, 36 k-points, bands at 1 k-point): 15 s each on 4 vCPUs (AMD EPYC).", "HSE06 single point with band energies (15 atoms, 36 k-points, bands at 1 k-point): 25 s on 16 vCPUs (AMD EPYC).", "Together these used 13 vCPU-hours.", "These runs were for 4 cuts of its faces together."]}}